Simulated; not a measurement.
{"formula": "C14H28CoN2O12", "space_group": "P-1", "property": "orbital make-up of the electronic states", "method": {"name": "r²SCAN+U+rVV10 (U = 2.3 eV on Co), with Löwdin's projections of the states", "program": "our DFT code", "known_error": "In our tests on eleven compounds of Cr to Ni, VASP's U, which acts on other orbitals than our DFT code's, gave the d states 1 to 9 points more of the valence edge, in one made the lowest empty state another band's, and moved the d states' centre up by up to 0.4 eV and the anion's p down by up to 0.6 in the five where those were compared, while another choice of orbitals often changes a share by 10 to 60% of itself."}, "notes": ["Our DFT code projects the states on free atoms' orbitals, made orthogonal by Löwdin's method, and our own script averages over energy, so counts and shares are approximate.", "A shell's centre is the mean energy of the middle 80% of its filled states, over all its element's atoms, and its marks are the means around their 10% and 90% points. Its count includes its share of the bonds, so a formally empty shell has one too.", "Energies are from the valence-band top, and states are counted down to −12 eV. A shell may have gaps between its marks, so its centre is a mean and needn't be a level. Weight in a distant band can pull a mark far out, and the centre too.", "The U lowers the filled states of the shell that it acts on and raises the empty ones, so these figures depend on its size.", "The shares of the highest filled and the lowest empty state are means over any states that are degenerate with them. Those within 0.3 eV can differ, since a flatter band nearby can outweigh that state.", "The rest of the states lies in shells that aren't named, such as most elements' outer s, or in no orbital, as between the atoms. Most metals' empty p shells aren't projected on, so their neighbours' counts and shares take in part of that weight.", "The remaining notes are on the crystal's structure and ground state.", "In our tests on oxides, the gap in r²SCAN with a U missed measured ones by 0.5 eV on average, and was about as often too wide as too narrow.", "r²SCAN+U+rVV10 can choose the wrong magnetic order, or give one to a crystal that really has none."], "caution": "Some of these results are doubtful; see the notes after them.", "structure": {"cell": {"a": 6.863, "b": 7.685, "c": 9.737, "alpha": 79.44, "beta": 87.6, "gamma": 71.03}, "sites": [["N", "2i", 0.0417, 0.8069, 0.1898], ["H", "2i", 0.0631, -0.0206, 0.6969], ["H", "2i", 0.094, 0.1806, 0.4775], ["H", "2i", 0.114, 0.3525, 0.3026], ["H", "2i", 0.1375, 0.5759, 0.0937], ["H", "2i", 0.2422, 0.1934, 0.0178], ["H", "2i", 0.2464, 0.0865, 0.1718], ["H", "2i", 0.303, 0.7646, 0.868], ["H", "2i", 0.3974, 0.8112, 0.9999], ["H", "2i", 0.3595, 0.4049, 0.5873], ["H", "2i", 0.3726, 0.3854, 0.8407], ["H", "2i", 0.4158, 0.902, 0.4046], ["H", "2i", 0.3906, 0.6228, 0.3652], ["H", "2i", 0.4373, 0.176, 0.8134], ["H", "2i", 0.5082, 0.0548, 0.334], ["Co", "1a", 0, 0, 0], ["C", "2i", 0.0097, 0.5637, 0.4353], ["C", "2i", 0.0209, 0.1292, 0.6916], ["C", "2i", 0.0385, 0.2441, 0.5682], ["C", "2i", 0.0755, 0.4982, 0.3107], ["C", "2i", 0.0892, 0.6231, 0.1919], ["C", "2i", 0.3991, 0.6425, 0.6492], ["C", "2i", 0.4745, 0.4765, 0.5756], ["O", "2i", 0.1539, 0.1554, 0.0919], ["O", "2i", 0.2832, 0.8582, 0.9307], ["O", "2i", 0.3423, 0.6085, 0.7739], ["O", "2i", 0.3978, 0.8016, 0.5868], ["O", "2i", 0.3986, 0.2528, 0.8865], ["O", "2i", 0.4331, 0.9729, 0.3128]], "relaxed_in": "r²SCAN+U+rVV10 (U = 2.3 eV on Co)", "starting_structure": "a measured one from the Crystallography Open Database"}, "values": {"filled_shells": {"N 2p": {"electrons_per_atom": 3.6, "centre_eV": -4.82, "lower_mark_eV": -10.1, "upper_mark_eV": -1.6}, "H 1s": {"electrons_per_atom": 0.5, "centre_eV": -6.59, "lower_mark_eV": -9.3, "upper_mark_eV": -3.3}, "Co 3d": {"electrons_per_atom": 7.2, "centre_eV": -2.08, "lower_mark_eV": -5.1, "upper_mark_eV": -0.2}, "C 2p": {"electrons_per_atom": 2.6, "centre_eV": -5.29, "lower_mark_eV": -9.4, "upper_mark_eV": -1.7}, "O 2p": {"electrons_per_atom": 4.9, "centre_eV": -4.04, "lower_mark_eV": -8.0, "upper_mark_eV": -1.2}}, "shares_within_0.3_eV_of_the_valence_band_top_percent": {"Co 3d": 59, "O 2p": 14, "N 2p": 14, "C 2p": 6, "H 1s": 2, "the rest": 6}, "shares_within_0.3_eV_of_the_conduction_band_bottom_percent": {"C 2p": 68, "N 2p": 26, "Co 3d": 2, "O 2p": 1, "the rest": 3}, "shares_of_the_highest_filled_state_percent": {"Co 3d": 34, "N 2p": 28, "O 2p": 20, "C 2p": 6, "H 1s": 3, "the rest": 10}, "shares_of_the_lowest_empty_state_percent": {"C 2p": 69, "N 2p": 26, "O 2p": 1, "H 1s": 1, "the rest": 3}, "other_spins_edge_below_the_valence_band_top_eV": 0.12, "other_spins_edge_above_the_conduction_band_bottom_eV": 0.02, "top_and_bottom_have_opposite_spins": false}, "ground_state": {"method": "r²SCAN+U+rVV10", "program": "our DFT code", "energy_above_hull_meV_per_atom": 94, "magnetic_order": "ferromagnetic", "kind_of_order_is_decided_in_this_method": false}, "notes_on_the_results": {"notes": ["What a shell has below the lowest energy that is counted, as in the 2s bands of N, O and F, is left out, so its count can be short. That limit may run through a band here, so the marks and centres of N 2p may depend on it.", "The remaining notes are on the crystal's structure and ground state.", "Its volume ends 7% smaller than in the measured structure from which it began. The calculation leaves out thermal and zero-point expansion.", "The lowest calculated mixture of competing phases rests on the fitted energy of Co, with which that metal's compounds are usually off by 0.1 eV for each of its atoms, and seldom by over 0.3. Alloys and other metal-rich compounds of Co are left out in r²SCAN+U+rVV10, and one of them might lower the mixture.", "The magnetic order is undecided, since the lowest states are too close to rank with confidence.", "The electrons with a U may settle in several states, and this is the lowest that a search found in this cell."]}, "run_times": {"this_property": ["Our DFT code, r²SCAN+U+rVV10 single point with density of states (57 atoms, 48 k-points, 432-point k-mesh for the density of states, spin-polarised): 3.6 min on 16 vCPUs (AMD EPYC)."]}}